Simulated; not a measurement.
{"formula": "CdSiP2", "space_group": "I-42d", "property": "a calculation that gave no result", "of": "the optical frequencies, with the atoms that move in each", "method": {"name": "lattice dynamics at Γ, starting from the crystal as relaxed in SCAN", "program": "VASP 6.6.1", "in_general": "The harmonic frequencies at the zone centre of the primitive cell are calculated in the ground state's own method and magnetic order, for a metal or an insulator. They leave out the longitudinal shift, anharmonicity and the rest of the zone, so they can't show that a crystal is stable. Against 15 or more crystals' measurements, r²SCAN's and HSE06's highest frequency was typically 2 or 3% off, more if soft. Our DFT code gives the force constants, or VASP the forces on displaced atoms, from which our own scripts take them. The scripts impose the crystal's symmetry and the acoustic sum rule, and find the modes."}, "notes": ["Its times may leave out other runs that it had begun."], "structure": {"cell": {"a": 5.665, "c": 10.491}, "sites": [["Cd", "4a", 0, 0, 0], ["Si", "4b", 0, 0, 0.5], ["P", "8d", 0.2952, 0.25, 0.125]], "relaxed_in": "SCAN", "starting_structure": "a calculated one from the Open Quantum Materials Database"}, "notes_on_the_results": {"notes": ["VASP's forces in the displaced cells contradict one another, since two force constants that have to be equal differ by 0.93 eV/Å²."]}, "run_times": {"this_calculation": ["VASP, SCAN forces in one displaced cell for Γ phonons, 7 runs (8 atoms, 5×5×5 k-mesh): 77 s to 2.2 min each on 16 vCPUs, summing to 12 min."]}}